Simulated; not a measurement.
{"material": "amorphous SiO₂/largely crystalline HfO₂ with an oxide layer of 50% Ga and 50% Ta", "family": "dipole layers between amorphous silica and largely crystalline hafnia", "design": {"dopant": "Ta", "codopant": "Ga", "share": 50}, "added_cations_1e14_per_cm2": {"Ga": 3.63, "Ta": 3.63}, "method": "Learned potentials made this structure. NEP89 quenched the two films, and PET-MAD relaxed them, and then, with every mass set to 25 u, melted the middle of the stack at 5000 K, held it at 3200 K for 4.5 ps, cooled it to 1400 K in 9 ps and then to 100 K, and relaxed it. r²SCAN at 500 eV (PAW, Γ point, dipole correction) then relaxed it for up to 12 steps, towards 0.12 eV/Å. Atoms tagged 0 stayed where the potentials put them, and those tagged 2 moved as one body. The undoped stacks' and crystalline oxides' values were calculated beforehand in the DFT code, with the same PAW files. A threshold shift is the vacuum step of a blank, which is the same stack with a layer of HfO₂, less this stack's.", "check_against_measurements": "This method missed its check: for six elements, differences between mean shifts were 0.32 V off, where 0.25 was allowed and predicting no change gives 0.44. That supports a large change's direction, and not its size. The other quantities are unchecked. No measured shift was compared for Ga.", "limits": "There is no silicon channel, gate metal or fixed charge, and the layer was put at the interface by hand. The potentials have no explicit long-range electrostatics. PET-MAD's energies favour large dipoles more than r²SCAN's do, so it probably exaggerates differences between layers. The slab's free faces can set its gap. The melt's height is fixed by an assumed volume for each oxide, which the added thickness mostly repeats.", "note": "This is one small glass. Its step scatters from glass to glass by 0.6 to 1.2 V, depending on the layer, so only the mean of many is a prediction. A state's shares are as the DFT code divides it among the atoms, and another division would give other shares.", "zero_of_the_shifts": "The blank only adds HfO₂ to HfO₂, which should shift nothing, yet its vacuum step lies 0.26 ± 0.05 V from that of the stack with no layer, for an unknown cause. So the zero of these shifts is unsure by about that much, and those from the blank were mostly more negative than the measured ones.", "threshold_shift_of_all_cells_V": {"mean": 0.022, "standard_error": 0.058, "cells": 127, "mean_from_the_stack_with_no_layer": 0.29}, "r2SCAN": {"vacuum_step_hafnia_less_silica_eV": -1.758, "slab_gap_eV": 3.622, "highest_filled_state_shares": {"Si": 0.0, "O": 0.94, "Hf": 0.06, "Ta": 0.0, "Ga": 0.0}, "lowest_empty_state_shares": {"Si": 0.0, "O": 0.44, "Hf": 0.56, "Ta": 0.0, "Ga": 0.0}, "threshold_shift_V": 0.597, "largest_force_left_eV_per_angstrom": 0.087, "dopants": {"Ga": {"effective_coordination_number": 4.23, "oxygen_bond_angstrom": 1.9, "share_of_its_oxygens_on_Si": 0.19, "share_of_its_oxygens_on_Hf": 0.5}, "Ta": {"effective_coordination_number": 4.8, "oxygen_bond_angstrom": 1.935, "share_of_its_oxygens_on_Si": 0.18, "share_of_its_oxygens_on_Hf": 0.53}}, "Si_O_Si_bridges": 45, "oxygens_on_one_Si": 6, "O_O_bonds": 0}, "structure_from_the_learned_potentials": {"cell_angstrom": [10.5, 10.5, 30.0], "elements": "Si Si O O Si O Si O Si Si O O O O O O Si O O Si O O Si O O O O O Si O O O O Si O O Si Si O O Si O Si Si O O Si Si O O O O O O Si O O O O O O O Si O O Si O Si Si O O Si O O O O O O Hf O Hf O O O Hf O O O O O O O Hf O O Hf O O O Hf O Hf Hf Hf Hf O Hf O Hf Hf O Hf O O O O O Hf O O Hf Hf O O Hf Hf O O O O O O O O O Hf Hf O O O Hf O Hf Hf O Ta Ta Ga Ta O O O O O O O O O O Ga O Ga O O O O Ga Ta", "tags": "010100001110000111011110010011111110011000011100010101100011100111101110222111122111211111221222111121221221211221212112212121111211122211211112111111111111111111111111", "positions_angstrom": [[4.026, 0.804, 6.404], [9.015, 4.156, 11.132], [7.85, 9.579, 5.558], [7.78, 6.841, 9.962], [6.425, 9.243, 6.316], [7.815, 1.216, 8.772], [9.622, 6.257, 6.234], [5.628, 2.714, 9.052], [4.886, 7.851, 10.986], [2.786, 2.47, 10.64], [1.605, 6.323, 12.731], [0.784, 2.546, 5.714], [5.471, 4.987, 5.765], [0.204, 5.222, 5.533], [9.85, 6.064, 7.852], [5.295, 7.615, 9.435], [6.923, 2.073, 9.819], [1.833, 10.248, 10.025], [6.724, 6.075, 7.826], [6.378, 6.438, 9.292], [9.992, 4.521, 9.882], [3.583, 3.872, 10.495], [0.821, 2.857, 12.642], [9.876, 7.841, 5.887], [8.093, 5.905, 5.724], [4.654, 9.433, 11.095], [2.8, 4.302, 5.653], [1.184, 4.244, 7.726], [7.719, 6.853, 11.583], [6.3, 1.031, 10.882], [1.506, 6.031, 9.787], [2.45, 2.136, 9.116], [5.492, 6.748, 16.361], [4.728, 4.041, 9.347], [5.725, 5.131, 9.986], [3.598, 0.368, 7.938], [8.024, 10.09, 8.682], [1.924, 6.809, 11.2], [6.143, 7.272, 11.906], [4.524, 2.376, 6.248], [1.084, 0.961, 6.017], [5.212, 10.276, 5.932], [9.383, 9.387, 6.128], [8.741, 9.549, 11.756], [9.871, 3.468, 12.351], [3.78, 1.441, 11.372], [1.238, 4.073, 6.114], [2.177, 0.593, 8.727], [4.113, 4.438, 7.905], [5.282, 0.295, 13.154], [6.049, 7.687, 5.918], [3.524, 7.049, 11.243], [2.629, 0.649, 5.536], [8.186, 9.612, 10.222], [6.597, 10.213, 13.918], [6.734, 9.429, 7.918], [9.28, 9.691, 7.733], [1.032, 0.646, 7.604], [7.869, 3.142, 10.578], [2.163, 3.771, 12.94], [1.085, 8.175, 11.12], [10.432, 10.447, 5.435], [4.257, 4.004, 6.348], [7.872, 10.288, 12.915], [8.27, 5.374, 11.948], [1.226, 9.737, 11.458], [10.203, 10.24, 11.755], [0.467, 5.274, 8.746], [4.989, 0.425, 11.587], [8.716, 7.975, 12.168], [1.315, 2.189, 11.271], [6.55, 6.152, 6.231], [5.475, 9.825, 23.753], [7.94, 8.406, 22.41], [2.925, 9.949, 23.866], [4.068, 10.144, 19.45], [1.588, 10.212, 15.9], [0.158, 1.252, 21.843], [2.421, 3.026, 18.473], [10.448, 9.976, 23.909], [9.776, 1.402, 23.556], [4.419, 10.008, 16.314], [0.188, 8.181, 21.841], [8.956, 10.368, 16.628], [9.543, 4.74, 23.423], [4.071, 6.511, 19.766], [3.553, 1.76, 14.916], [6.462, 5.036, 18.018], [5.402, 4.888, 21.803], [0.248, 4.867, 21.83], [3.036, 6.606, 23.794], [7.964, 4.554, 22.239], [5.175, 1.39, 19.727], [0.54, 3.065, 23.703], [8.409, 6.432, 23.884], [6.696, 10.01, 22.183], [6.684, 8.375, 18.397], [6.316, 8.775, 14.533], [1.352, 6.589, 19.836], [10.371, 9.074, 16.399], [5.504, 1.35, 21.947], [5.024, 8.294, 19.548], [4.179, 8.288, 23.304], [1.869, 3.061, 22.177], [7.952, 10.106, 18.38], [2.692, 8.315, 21.89], [1.581, 10.012, 22.26], [6.381, 3.018, 19.621], [4.231, 1.102, 23.557], [0.05, 1.12, 19.756], [8.676, 4.437, 19.046], [9.602, 8.081, 23.461], [0.349, 6.492, 23.765], [5.348, 8.407, 21.607], [2.77, 4.853, 21.95], [0.89, 4.526, 18.241], [5.757, 1.792, 24.565], [5.199, 4.801, 19.749], [9.271, 6.728, 19.998], [8.627, 3.012, 24.265], [6.905, 6.38, 22.367], [10.351, 4.993, 19.862], [8.015, 0.922, 22.835], [1.021, 3.023, 20.181], [4.299, 4.989, 23.458], [7.86, 6.58, 18.481], [9.164, 8.286, 18.012], [6.604, 10.373, 20.168], [0.278, 7.954, 14.761], [3.456, 3.066, 23.628], [1.272, 9.97, 20.285], [6.653, 6.426, 20.231], [3.545, 8.167, 18.017], [5.528, 6.818, 23.741], [2.709, 1.197, 22.036], [1.663, 6.516, 22.196], [7.608, 3.093, 17.927], [3.711, 4.755, 17.999], [5.988, 4.345, 24.245], [3.822, 3.027, 20.028], [2.825, 10.087, 17.73], [0.929, 1.939, 14.0], [0.05, 8.35, 19.646], [6.817, 2.859, 23.325], [0.826, 4.871, 14.795], [10.477, 4.67, 16.524], [2.531, 3.451, 14.793], [5.049, 5.016, 16.565], [5.213, 1.368, 16.223], [9.151, 3.374, 16.532], [3.808, 4.707, 15.119], [6.417, 1.07, 17.826], [2.138, 10.057, 12.751], [1.69, 6.393, 16.617], [3.251, 7.781, 14.686], [6.643, 0.828, 15.129], [1.475, 1.189, 18.367], [3.899, 1.637, 17.78], [9.286, 9.951, 19.923], [2.052, 0.459, 14.31], [1.709, 3.176, 16.471], [4.88, 8.202, 15.505], [8.84, 1.652, 18.801], [5.824, 3.203, 16.396], [1.091, 8.914, 17.983], [9.272, 6.015, 16.931], [2.701, 6.502, 18.274], [1.704, 6.779, 14.625]]}, "structure_after_r2SCAN": {"cell_angstrom": [10.5, 10.5, 30.0], "elements": "Si Si O O Si O Si O Si Si O O O O O O Si O O Si O O Si O O O O O Si O O O O Si O O Si Si O O Si O Si Si O O Si Si O O O O O O Si O O O O O O O Si O O Si O Si Si O O Si O O O O O O Hf O Hf O O O Hf O O O O O O O Hf O O Hf O O O Hf O Hf Hf Hf Hf O Hf O Hf Hf O Hf O O O O O Hf O O Hf Hf O O Hf Hf O O O O O O O O O Hf Hf O O O Hf O Hf Hf O Ta Ta Ga Ta O O O O O O O O O O Ga O Ga O O O O Ga Ta", "tags": "010100001110000111011110010011111110011000011100010101100011100111101110222111122111211111221222111121221221211221212112212121111211122211211112111111111111111111111111", "positions_angstrom": [[4.026, 0.804, 6.404], [8.971, 4.189, 11.111], [7.85, 9.579, 5.558], [7.729, 6.899, 9.947], [6.425, 9.243, 6.316], [7.815, 1.216, 8.772], [9.622, 6.257, 6.234], [5.628, 2.714, 9.052], [4.832, 7.9, 10.926], [2.766, 2.49, 10.624], [1.542, 6.358, 12.705], [0.784, 2.546, 5.714], [5.471, 4.987, 5.765], [0.204, 5.222, 5.533], [9.85, 6.064, 7.852], [5.217, 7.588, 9.383], [6.917, 2.074, 9.814], [1.795, 10.277, 10.032], [6.724, 6.075, 7.826], [6.34, 6.447, 9.277], [9.981, 4.549, 9.891], [3.571, 3.887, 10.487], [0.757, 2.878, 12.589], [9.876, 7.841, 5.887], [8.093, 5.905, 5.724], [4.612, 9.49, 10.946], [2.8, 4.302, 5.653], [1.184, 4.244, 7.726], [7.664, 6.892, 11.563], [6.281, 1.073, 10.91], [1.506, 6.036, 9.776], [2.464, 2.138, 9.101], [5.38, 6.757, 16.339], [4.726, 4.039, 9.344], [5.719, 5.134, 9.986], [3.598, 0.368, 7.938], [8.024, 10.09, 8.682], [1.879, 6.841, 11.18], [6.089, 7.345, 11.863], [4.524, 2.376, 6.248], [1.084, 0.961, 6.017], [5.212, 10.276, 5.932], [9.383, 9.387, 6.128], [8.695, 9.561, 11.76], [9.809, 3.494, 12.335], [3.734, 1.47, 11.408], [1.238, 4.073, 6.114], [2.177, 0.593, 8.727], [4.113, 4.438, 7.905], [5.197, 0.194, 13.113], [6.049, 7.687, 5.918], [3.469, 7.125, 11.246], [2.629, 0.649, 5.536], [8.158, 9.623, 10.226], [6.521, 10.189, 13.906], [6.734, 9.429, 7.918], [9.28, 9.691, 7.733], [1.032, 0.646, 7.604], [7.854, 3.158, 10.552], [2.08, 3.811, 12.904], [1.009, 8.187, 11.07], [10.432, 10.447, 5.435], [4.257, 4.004, 6.348], [7.807, 10.283, 12.919], [8.2, 5.402, 11.914], [1.17, 9.74, 11.441], [10.156, 10.256, 11.773], [0.467, 5.274, 8.746], [4.947, 0.44, 11.551], [8.674, 7.987, 12.174], [1.272, 2.237, 11.218], [6.55, 6.152, 6.231], [5.296, 9.852, 23.7], [7.762, 8.432, 22.357], [2.746, 9.975, 23.813], [3.922, 10.157, 19.403], [1.485, 10.252, 15.852], [-0.025, 1.283, 21.79], [2.291, 3.034, 18.43], [10.269, 10.003, 23.856], [9.598, 1.429, 23.503], [4.306, 10.028, 16.271], [0.004, 8.198, 21.786], [8.839, 10.424, 16.592], [9.365, 4.766, 23.37], [3.92, 6.524, 19.701], [3.472, 1.784, 14.874], [6.349, 5.05, 17.964], [5.23, 4.908, 21.75], [0.062, 4.894, 21.773], [2.858, 6.633, 23.741], [7.786, 4.581, 22.186], [5.033, 1.406, 19.663], [0.362, 3.092, 23.65], [8.231, 6.458, 23.831], [6.518, 10.037, 22.13], [6.543, 8.4, 18.351], [6.257, 8.765, 14.566], [1.201, 6.619, 19.781], [10.249, 9.132, 16.343], [5.326, 1.376, 21.894], [4.879, 8.314, 19.497], [4.001, 8.315, 23.252], [1.691, 3.088, 22.124], [7.817, 10.126, 18.32], [2.514, 8.342, 21.837], [1.402, 10.038, 22.207], [6.229, 3.031, 19.55], [4.053, 1.129, 23.504], [-0.101, 1.144, 19.704], [8.529, 4.422, 19.031], [9.423, 8.108, 23.408], [0.171, 6.518, 23.712], [5.172, 8.425, 21.555], [2.591, 4.88, 21.896], [0.78, 4.534, 18.206], [5.579, 1.819, 24.512], [5.064, 4.808, 19.693], [9.118, 6.753, 19.926], [8.448, 3.038, 24.212], [6.727, 6.407, 22.314], [10.201, 5.015, 19.8], [7.837, 0.948, 22.782], [0.87, 3.042, 20.134], [4.12, 5.016, 23.406], [7.719, 6.614, 18.419], [9.026, 8.312, 17.935], [6.448, 10.394, 20.119], [0.175, 7.982, 14.727], [3.277, 3.093, 23.575], [1.108, 9.993, 20.238], [6.497, 6.444, 20.175], [3.413, 8.186, 17.947], [5.35, 6.845, 23.688], [2.531, 1.224, 21.983], [1.484, 6.542, 22.143], [7.492, 3.106, 17.875], [3.6, 4.752, 17.952], [5.809, 4.371, 24.192], [3.674, 3.046, 19.987], [2.691, 10.108, 17.679], [0.869, 1.948, 13.936], [-0.1, 8.369, 19.578], [6.638, 2.886, 23.272], [0.726, 4.898, 14.75], [10.382, 4.67, 16.482], [2.44, 3.478, 14.748], [4.953, 5.022, 16.522], [5.1, 1.383, 16.166], [9.047, 3.383, 16.494], [3.72, 4.72, 15.081], [6.28, 1.072, 17.774], [2.088, 10.039, 12.734], [1.572, 6.387, 16.582], [3.14, 7.814, 14.699], [6.53, 0.839, 15.082], [1.337, 1.21, 18.323], [3.772, 1.654, 17.731], [9.137, 9.963, 19.862], [1.989, 0.477, 14.264], [1.592, 3.199, 16.415], [4.778, 8.227, 15.506], [8.682, 1.66, 18.764], [5.718, 3.216, 16.351], [0.954, 8.957, 17.931], [9.184, 6.008, 16.942], [2.578, 6.515, 18.225], [1.601, 6.807, 14.598]]}, "run_times": ["melt and quench of 2 cells with the learned potential PET-MAD, 64 runs (168 atoms): 1,980 to 5,431 s each on 4 vCPUs (AMD EPYC, Intel Xeon).", "r²SCAN relaxation, 128 runs (168 atoms): 87 to 1,129 s each on 16 vCPUs (AMD EPYC, Intel Xeon).", "HSE06 single point, 4 runs (168 atoms): 411 to 964 s each on 16 vCPUs (AMD EPYC, Intel Xeon)."]}